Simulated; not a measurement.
{"formula": "Sr2IrO5", "space_group": "Pnma", "property": "band gap and magnetic moments under pressure", "method": {"name": "r²SCAN, from cells of slightly less and more volume with the shape and atoms relaxed, at 0 K", "program": "dft", "known_error": "In our tests of r²SCAN on nine mostly stiff crystals without moments, the gap's dE/d ln V was on average 1.0 eV from the measured one and its dE/dP 7 meV per GPa, though a soft crystal's error per GPa can be many times that, and those tests say nothing of a magnet's slopes."}, "notes": ["The slopes leave out spin–orbit coupling, which can change them.", "The remaining notes are on the crystal's structure and ground state.", "With spin–orbit coupling a gap in r²SCAN is usually too narrow, so it needn't be nearer the real one than the gap without.", "The magnetic orders were compared without spin–orbit coupling, which is strong on Ir, and can change which is lowest.", "r²SCAN can choose the wrong magnetic order, or give one to a crystal that really has none."], "caution": "Some of these results are doubtful; see the notes after them.", "structure": {"cell": {"a": 7.161, "b": 5.487, "c": 11.016}, "sites": [["Sr", "4c", 0.0199, 0.25, 0.2136], ["Sr", "4c", 0.3316, 0.25, 0.9184], ["Ir", "4c", 0.3205, 0.25, 0.5614], ["O", "4a", 0, 0, 0], ["O", "4c", 0.2139, 0.25, 0.3971], ["O", "4c", 0.4581, 0.25, 0.7069], ["O", "8d", 0.1623, 0.0014, 0.6127]], "relaxed_in": "r²SCAN", "starting_structure": "a calculated one from the Alexandria database"}, "values": {"gap_slope_with_pressure_meV_per_GPa": -9.4, "gap_slope_with_log_volume_eV": 0.92, "least_direct_gap_slope_with_log_volume_eV": 1.28, "log_moment_slope_with_log_volume": 0.1, "hydrostatic_bulk_modulus_GPa": 98.3}, "ground_state": {"method": "r²SCAN", "program": "dft", "energy_above_hull_meV_per_atom": 2, "band_gap_eV": 0.78, "band_gap_with_spin_orbit_eV": 0.67, "magnetic_order": "antiferromagnetic"}, "notes_on_the_results": {"notes": ["With 2% less and more volume (steps of 0.02 in ln V), and the shape and atoms relaxed, in the same magnetic order, the pressure changes by +2.08 and −1.86 GPa, which is a bulk modulus of 98.3 GPa. Each 1% of volume changes a by 0.47%, b by 0.25% and c by 0.29%.", "The r²SCAN gap changes by −18 meV when squeezed and by +19 meV when stretched, so dE/d ln V is 0.92 eV and dE/dP is −9.4 meV per GPa.", "The least direct gap changes by −26 meV when squeezed and by +26 meV when stretched, so its dE/d ln V is 1.28 eV and its dE/dP is −13.0 meV per GPa.", "The integral of the spin density's size, which is 0.35 μB per atom, changes by −0.21% when squeezed and by +0.18% when stretched, so d ln m/d ln V is 0.10.", "A slope of under 1 eV in the volume is within the method's error, so even its sign is unsure.", "The remaining notes are on the crystal's structure and ground state.", "The ground state's band edges weren't searched for again with spin–orbit coupling, so its gap with that may be too wide.", "Without a U, the gap in r²SCAN of a compound with moments on an open d shell can be several times too narrow."]}, "run_times": {"this_property": ["r²SCAN relaxation in a fixed cell, 6 runs (32 atoms, 96 k-points, spin-polarised): from 89 s (4 steps) to 3.8 min (6 steps) on 16 vCPUs (AMD EPYC), summing to 13 min.", "r²SCAN single point with band energies, 3 runs (32 atoms, 96 k-points, bands at 29 k-points, spin-polarised): 64 to 88 s each on 16 vCPUs (AMD EPYC), summing to 3.8 min.", "Together these used 4.5 vCPU-hours."]}}